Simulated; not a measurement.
{"series": "On β-ZrF₄(100), a reagent hands one Cl to one Zr atom that has 2 already, and leaves with one of the surface's halogen atoms", "what_changes": "the reagent", "about": "These values are gathered from the members' own records, and the series may have further members that aren't given here. A pair of members is compared in the methods that have both. The methods disagree on it if two put it in opposite orders, each by more than any stated margin, and it's otherwise too close to tell if one is within that margin. Signs are counted likewise. A percentage is null where the mean size is within the margin. Agreement between methods doesn't show that they're right.", "quantities": [{"quantity": "the barrier from the lowest earlier minimum on the surface to the saddle, in eV", "methods_and_checks": ["A model of a step in thermal atomic layer etching. Materials and reagents are varied systematically, so this pair needn't be a known or workable etch. A star marks what is bound to the surface. Each gas is the one written molecule, though some would condense or form dimers, as those of Al and Ga do strongly. Plane-wave PAW DFT on slabs in the DFT code, with no zero-point terms. A learned potential proposed the structures, r²SCAN+rVV10 converged them, and any other method is a single point on those. This sort missed our check against the temperatures at which chlorosilanes begin to exchange Cl for F on fluoride powders, which tests only an order. Over 14 cases, the path's highest point over the free reagent in r²SCAN+rVV10 put 16 of 22 like pairs (73%) in the measured order, where the mark was 75% and chance gives 50%. No other reagent or sort of surface was tested. Si(CH₃)₄, which doesn't react, lay above SiCl₄ on 5 of the 5 fluorides that have both values, where the mark was 5 of 6. No single step's measured barrier was found. RPBE has no dispersion term, so can put a state that dispersion binds, as it does a large adsorbed molecule, far too high. The methods' agreement is therefore also counted without it. A search with twice the effort and another seed led DFT to a highest saddle or a product over 0.1 eV lower in 8 of 28 repeated cases (by up to 1.19 eV), and to another sort of outcome in 3. On bare oxides alone, it found a lower one in 4 of 7. "], "members": [{"member": "AlCl(CH₃)₂", "note": "No reliable value was found."}, {"member": "BCl₃", "note": "F* + BCl₃ → Cl* + BFCl₂. B goes to a bridging F of the same Zr atom. The forms with several ligands are from one search alone. Its starting surface may be metastable. Its own record lists a doubt.", "r²SCAN+rVV10": 0.9, "HSE06-D3(BJ)": 0.9, "rev-vdW-DF2": 0.84, "RPBE": 0.9, "ωB97M-V": 0.95}, {"member": "SiCl₄", "note": "F* + SiCl₄ → Cl* + SiFCl₃. Si goes to a bridging F of the same Zr atom. The forms with several ligands are from one search alone. Its starting surface may be metastable. Its own record lists a doubt.", "r²SCAN+rVV10": 1.56, "HSE06-D3(BJ)": 1.68, "rev-vdW-DF2": 1.54, "RPBE": 1.95, "ωB97M-V": 1.6}, {"member": "TiCl₄", "note": "F* + TiCl₄ → Cl* + TiFCl₃. Ti goes to a terminal F that isn't bonded to that Zr atom. The Ti–F bond is already made at the path's start, and its forming may have a barrier. In r²SCAN+rVV10 this path's own products lie 0.7 eV above the saddle. Other bonds have also changed by the path's end. The forms with several ligands are from one search alone. Its starting surface lies 0.1 eV above its lowest form. Its starting surface may be metastable. Its own record lists a doubt. It counts from the gas bound at another site. Its saddle is very loose, or another motion's.", "HSE06-D3(BJ)": 0.39, "rev-vdW-DF2": 0.39, "RPBE": 0.61, "ωB97M-V": 0.3}]}, {"quantity": "the largest rise on the whole way from the reactants to the products, any desorption included, in eV", "methods_and_checks": ["A model of a step in thermal atomic layer etching. Materials and reagents are varied systematically, so this pair needn't be a known or workable etch. A star marks what is bound to the surface. Each gas is the one written molecule, though some would condense or form dimers, as those of Al and Ga do strongly. Plane-wave PAW DFT on slabs in the DFT code, with no zero-point terms. A learned potential proposed the structures, r²SCAN+rVV10 converged them, and any other method is a single point on those. This sort missed our check against the temperatures at which chlorosilanes begin to exchange Cl for F on fluoride powders, which tests only an order. Over 14 cases, the path's highest point over the free reagent in r²SCAN+rVV10 put 16 of 22 like pairs (73%) in the measured order, where the mark was 75% and chance gives 50%. No other reagent or sort of surface was tested. Si(CH₃)₄, which doesn't react, lay above SiCl₄ on 5 of the 5 fluorides that have both values, where the mark was 5 of 6. No single step's measured barrier was found. RPBE has no dispersion term, so can put a state that dispersion binds, as it does a large adsorbed molecule, far too high. The methods' agreement is therefore also counted without it. A search with twice the effort and another seed led DFT to a highest saddle or a product over 0.1 eV lower in 8 of 28 repeated cases (by up to 1.19 eV), and to another sort of outcome in 3. On bare oxides alone, it found a lower one in 4 of 7. "]}, {"quantity": "the saddle's energy from the gas, in eV", "methods_and_checks": ["A model of a step in thermal atomic layer etching. Materials and reagents are varied systematically, so this pair needn't be a known or workable etch. A star marks what is bound to the surface. Each gas is the one written molecule, though some would condense or form dimers, as those of Al and Ga do strongly. Plane-wave PAW DFT on slabs in the DFT code, with no zero-point terms. A learned potential proposed the structures, r²SCAN+rVV10 converged them, and any other method is a single point on those. This sort missed our check against the temperatures at which chlorosilanes begin to exchange Cl for F on fluoride powders, which tests only an order. Over 14 cases, the path's highest point over the free reagent in r²SCAN+rVV10 put 16 of 22 like pairs (73%) in the measured order, where the mark was 75% and chance gives 50%. No other reagent or sort of surface was tested. Si(CH₃)₄, which doesn't react, lay above SiCl₄ on 5 of the 5 fluorides that have both values, where the mark was 5 of 6. No single step's measured barrier was found. RPBE has no dispersion term, so can put a state that dispersion binds, as it does a large adsorbed molecule, far too high. The methods' agreement is therefore also counted without it. A search with twice the effort and another seed led DFT to a highest saddle or a product over 0.1 eV lower in 8 of 28 repeated cases (by up to 1.19 eV), and to another sort of outcome in 3. On bare oxides alone, it found a lower one in 4 of 7. "]}, {"quantity": "the adsorption energy, in eV", "methods_and_checks": ["A model of a step in thermal atomic layer etching. Materials and reagents are varied systematically, so this pair needn't be a known or workable etch. A star marks what is bound to the surface. Each gas is the one written molecule, though some would condense or form dimers, as those of Al and Ga do strongly. Plane-wave PAW DFT on slabs in the DFT code, with no zero-point terms. A learned potential proposed the structures, r²SCAN+rVV10 converged them, and any other method is a single point on those. This sort missed our check against the temperatures at which chlorosilanes begin to exchange Cl for F on fluoride powders, which tests only an order. Over 14 cases, the path's highest point over the free reagent in r²SCAN+rVV10 put 16 of 22 like pairs (73%) in the measured order, where the mark was 75% and chance gives 50%. No other reagent or sort of surface was tested. Si(CH₃)₄, which doesn't react, lay above SiCl₄ on 5 of the 5 fluorides that have both values, where the mark was 5 of 6. No single step's measured barrier was found. RPBE has no dispersion term, so can put a state that dispersion binds, as it does a large adsorbed molecule, far too high. The methods' agreement is therefore also counted without it. A search with twice the effort and another seed led DFT to a highest saddle or a product over 0.1 eV lower in 8 of 28 repeated cases (by up to 1.19 eV), and to another sort of outcome in 3. On bare oxides alone, it found a lower one in 4 of 7. "], "members": [{"member": "AlCl(CH₃)₂", "note": "F* + AlCl(CH₃)₂ → Cl* + AlF(CH₃)₂. The gas is bound as an adduct, by its Al to the surface's F. The forms with several ligands are from one search alone. Its starting surface lies 0.1 eV above its lowest form. Its starting surface may be metastable. Its own record lists a doubt.", "r²SCAN+rVV10": -1.73, "HSE06-D3(BJ)": -1.69, "rev-vdW-DF2": -1.44, "RPBE": -0.34, "ωB97M-V": -1.75}, {"member": "BCl₃", "note": "F* + BCl₃ → Cl* + BFCl₂. The forms with several ligands are from one search alone. Its starting surface may be metastable. Its own record lists a doubt.", "r²SCAN+rVV10": -0.53, "HSE06-D3(BJ)": -0.48, "rev-vdW-DF2": -0.35, "RPBE": 0.51, "ωB97M-V": -0.55}, {"member": "SiCl₄", "note": "F* + SiCl₄ → Cl* + SiFCl₃. The forms with several ligands are from one search alone. Its starting surface may be metastable. Its own record lists a doubt.", "r²SCAN+rVV10": -0.56, "HSE06-D3(BJ)": -0.62, "rev-vdW-DF2": -0.41, "RPBE": 0.51, "ωB97M-V": -0.58}, {"member": "TiCl₄", "note": "F* + TiCl₄ → Cl* + TiFCl₃. The gas is bound as an adduct, by its Ti to the surface's F. The forms with several ligands are from one search alone. Its starting surface lies 0.1 eV above its lowest form. Its starting surface may be metastable. Its own record lists a doubt.", "HSE06-D3(BJ)": -0.77, "rev-vdW-DF2": -0.49, "RPBE": 0.8, "ωB97M-V": -0.83}]}, {"quantity": "the reaction energy, in eV", "methods_and_checks": ["A model of a step in thermal atomic layer etching. Materials and reagents are varied systematically, so this pair needn't be a known or workable etch. A star marks what is bound to the surface. Each gas is the one written molecule, though some would condense or form dimers, as those of Al and Ga do strongly. Plane-wave PAW DFT on slabs in the DFT code, with no zero-point terms. A learned potential proposed the structures, r²SCAN+rVV10 converged them, and any other method is a single point on those. This sort missed our check against the temperatures at which chlorosilanes begin to exchange Cl for F on fluoride powders, which tests only an order. Over 14 cases, the path's highest point over the free reagent in r²SCAN+rVV10 put 16 of 22 like pairs (73%) in the measured order, where the mark was 75% and chance gives 50%. No other reagent or sort of surface was tested. Si(CH₃)₄, which doesn't react, lay above SiCl₄ on 5 of the 5 fluorides that have both values, where the mark was 5 of 6. No single step's measured barrier was found. RPBE has no dispersion term, so can put a state that dispersion binds, as it does a large adsorbed molecule, far too high. The methods' agreement is therefore also counted without it. A search with twice the effort and another seed led DFT to a highest saddle or a product over 0.1 eV lower in 8 of 28 repeated cases (by up to 1.19 eV), and to another sort of outcome in 3. On bare oxides alone, it found a lower one in 4 of 7. "], "members": [{"member": "AlCl(CH₃)₂", "note": "F* + AlCl(CH₃)₂ → Cl* + AlF(CH₃)₂. Its starting surface may be metastable. The surfaces before and after are each in the lowest form that was found with the ligand on that atom, and not the path's own. Its own record lists a doubt.", "r²SCAN+rVV10": 0.38, "rev-vdW-DF2": 0.35, "RPBE": 0.58, "HSE06-D3(BJ)": 0.34, "ωB97M-V": 0.38}, {"member": "BCl₃", "note": "F* + BCl₃ → Cl* + BFCl₂. The forms with several ligands are from one search alone. Its starting surface may be metastable. Other bonds changed too, so its value isn't this step's."}, {"member": "SiCl₄", "note": "F* + SiCl₄ → Cl* + SiFCl₃. The forms with several ligands are from one search alone. Its starting surface may be metastable. Other bonds changed too, so its value isn't this step's."}, {"member": "TiCl₄", "note": "F* + TiCl₄ → Cl* + TiFCl₃. Its starting surface may be metastable. The surfaces before and after are each in the lowest form that was found with the ligand on that atom, and not the path's own. Its own record lists a doubt.", "r²SCAN+rVV10": 0.38, "rev-vdW-DF2": 0.38, "RPBE": 0.54, "HSE06-D3(BJ)": 0.34, "ωB97M-V": 0.35}], "agreement": {"margin": 0.03, "all methods": {"on_each_member's_sign": {"agree": 2, "disagree": 0}, "on_each_pair's_order": {"agree": 0, "disagree": 0, "too_close_to_tell": 1}}, "rev-vdW-DF2 against r²SCAN+rVV10": {"on_each_member's_sign": {"agree": 2, "disagree": 0}, "on_each_pair's_order": {"agree": 0, "disagree": 0, "too_close_to_tell": 1}, "mean_difference": -0.015, "mean_absolute_difference_as_percent_of_the_mean_size": 3.9, "mean_absolute_difference_in_changes_between_members_as_percent_of_their_mean_size": null}, "RPBE against r²SCAN+rVV10": {"on_each_member's_sign": {"agree": 2, "disagree": 0}, "on_each_pair's_order": {"agree": 0, "disagree": 0, "too_close_to_tell": 1}, "mean_difference": 0.18, "mean_absolute_difference_as_percent_of_the_mean_size": 47.4, "mean_absolute_difference_in_changes_between_members_as_percent_of_their_mean_size": null}, "HSE06-D3(BJ) against r²SCAN+rVV10": {"on_each_member's_sign": {"agree": 2, "disagree": 0}, "on_each_pair's_order": {"agree": 0, "disagree": 0, "too_close_to_tell": 1}, "mean_difference": -0.04, "mean_absolute_difference_as_percent_of_the_mean_size": 10.5, "mean_absolute_difference_in_changes_between_members_as_percent_of_their_mean_size": null}, "ωB97M-V against r²SCAN+rVV10": {"on_each_member's_sign": {"agree": 2, "disagree": 0}, "on_each_pair's_order": {"agree": 0, "disagree": 0, "too_close_to_tell": 1}, "mean_difference": -0.015, "mean_absolute_difference_as_percent_of_the_mean_size": 3.9, "mean_absolute_difference_in_changes_between_members_as_percent_of_their_mean_size": null}}}]}